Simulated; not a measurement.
{"formula": "La3BiTe2", "space_group": "P-3m1", "property": "electric field gradients and quadrupole couplings", "method": {"name": "r²SCAN+rVV10", "program": "dft", "known_error": "In our tests on 74 crystals, 83 quadrupole couplings of various elements lay typically 10% from the measured ones, and within 25% four times in five, though small ones can be far off."}, "notes": ["The gradients are for atoms at rest. Vzz is the tensor's principal value of largest size. A coupling is the size of eQVzz/h, for the isotope's tabulated quadrupole moment Q (Stone, IAEA, INDC(NDS)-0833, 2021, and for Bi arXiv:2503.19488). A site's number counts its element's sites in the structure's order. The gradients are calculated with harder PAW data than usual, which can change the gradients at elements other than Bi by about a tenth.", "Spin–orbit coupling is left out, which can move the gradients at and beside Bi and Te. In our tests it moved some heavy elements' by next to nothing, and Bi's in Bi₂Se₃ by over half."], "caution": "Some of these results are doubtful; see the notes after them.", "structure": {"cell": {"a": 4.616, "c": 11.252}, "sites": [["La", "1a", 0, 0, 0], ["La", "2d", "1/3", "2/3", 0.332], ["Bi", "1b", 0, 0, 0.5], ["Te", "2d", "1/3", "2/3", 0.8351]], "relaxed_in": "r²SCAN+rVV10", "starting_structure": "a calculated one from the Open Quantum Materials Database"}, "values": {"sites": {"La1": {"Vzz_1e21_V_per_m2": 0.36, "asymmetry": 0.0, "isotope": "139La", "quadrupole_coupling_size_MHz": 1.81, "highest_NQR_line_MHz": 0.389}, "La2": {"Vzz_1e21_V_per_m2": 0.09, "asymmetry": 0.0, "isotope": "139La", "quadrupole_coupling_size_MHz": 0.433, "highest_NQR_line_MHz": 0.093}, "Bi": {"Vzz_1e21_V_per_m2": 2.92, "asymmetry": 0.0, "Vzz_axis": "along c", "isotope": "209Bi", "quadrupole_coupling_size_MHz": 29.8, "highest_NQR_line_MHz": 4.97}, "Te": {"Vzz_1e21_V_per_m2": -1.12, "asymmetry": 0.0}}}, "ground_state": {"method": "r²SCAN+rVV10", "program": "dft", "energy_above_hull_meV_per_atom": 5, "magnetic_order": "none"}, "notes_on_the_results": {"notes": ["By Löwdin's projections, Bi's p orbital along the axis of Vzz holds 1.29 electrons, and the two across it 1.28 each on average. These counts move charge from anions to cations, so they compare only between sites with like neighbours, and to about 0.03 electron. In our tests an imbalance of under 0.2 electron followed the gradient poorly.", "At La1, La2 and Te, a coarser mesh of k-points may change the gradient by up to a quarter, or by 0.04 × 10²¹ V/m² where it is small.", "The remaining notes are on the crystal's structure and ground state.", "Another structure of this formula, one from Alexandria in space group Cmmm, lies 5 meV per atom below the crystal."]}, "run_times": {"this_property": ["r²SCAN+rVV10 single point with electric field gradients, 2 runs (6 atoms, 800 eV cutoff): 31 s (1,944 k-points) and 43 s (1,125 k-points) on 16 vCPUs.", "r²SCAN+rVV10 single point (6 atoms, 540 k-points): 36 s on 4 vCPUs (Intel Xeon).", "Together these used 22 vCPU-minutes."]}}